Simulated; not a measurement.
{"formula": "ScOsGe", "space_group": "P-62m", "property": "surface energy and work function", "of": {"face": "(1 1 -2 1)", "terminations": ["OsGe, with Sc at 0.47 Å beneath it as cut", "2 Ge, with 2 Sc at 0.24 Å beneath it as cut"]}, "method": {"name": "r²SCAN on a slab", "program": "dft", "known_error": "In our r²SCAN tests, work functions were 0.2 eV too low on average and up to 0.7 (37 faces of 16 crystals), and five elements' mean surface energies within 21% of measurement; compounds' are untested."}, "notes": ["The surface stress is rough: in our test on one face of a metal, it went from 0.8 to 1.9 N/m with the mesh and the thickness.", "The cut breaks 15.2 Sc–Os (2.95 to 2.99 Å), 11.9 Sc–Ge (2.73 to 2.79 Å), 8.5 Os–Ge (2.47 to 2.64 Å), 5.1 Sc–Sc (3.44 Å) and 3.4 Os–Os (3.08 Å) bonds per nm², for the two new faces together.", "The slab's two sides differ, so its energy and stress are their means, and any pair of numbers is in the order of the terminations.", "The slab is bare and stoichiometric. A learned potential (PET-OMat) chose its cut and starting positions, from which r²SCAN relaxed it, with its middle held. A reconstruction may have been missed, and no other thickness was tried.", "The values leave out spin–orbit coupling."], "structure": {"cell": {"a": 6.966, "c": 3.44}, "sites": [["Sc", "3f", 0.4011, 0, 0], ["Os", "3g", 0.7449, 0, 0.5], ["Ge", "1a", 0, 0, 0], ["Ge", "2d", "1/3", "2/3", 0.5]], "relaxed_in": "r²SCAN", "starting_structure": "a calculated one from the Materials Project", "slab": {"atoms": 45, "thickness_A": 12.2, "surface_cell": {"a": 7.77, "b": 7.77, "gamma": 101.9}}}, "values": {"mean_surface_energy_J_per_m2": 1.9, "work_function_eV": [4.32, 4.11], "mean_tensile_surface_stress_averaged_over_directions_N_per_m": 1.7, "outer_atoms_move_out_from_slab_middle_A": [{"Ge": 0.21, "Os": -0.28}, {"Ge": -0.07}]}, "ground_state": {"method": "r²SCAN", "program": "dft", "energy_above_hull_meV_per_atom": 0, "magnetic_order": "none"}, "run_times": {"this_property": ["The learned potential PET-OMat, first guess at the structure, which DFT may not use (9 atoms): 9 s on 4 vCPUs (Intel Xeon).", "The learned potential PET-OMat, screening and relaxations of candidate slabs, 3 runs (at most 112 atoms): from 62 s (1 face) to 4.6 min (9 faces) on 16 vCPUs (AMD EPYC), summing to 7.1 min.", "r²SCAN relaxation in a fixed cell, 4 runs (cell with vacuum): from 42 s (27 atoms, 33 k-points, 6 steps) to 76 s (45 atoms, 25 k-points, 6 steps) on 16 vCPUs (AMD EPYC), summing to 3.4 min.", "r²SCAN single point, 4 runs (cell with vacuum): from 54 s (27 atoms, 128 k-points) to 69 s (45 atoms, 49 k-points) on 16 vCPUs (AMD EPYC), summing to 3.9 min.", "r²SCAN single point, 3 runs (9 atoms): from 99 s (1,323 k-points) to 1.7 min (1,520 k-points) on 4 vCPUs (AMD EPYC), summing to 5.0 min.", "Together these used 4.2 vCPU-hours.", "These runs were for 4 cuts of its faces together."]}}